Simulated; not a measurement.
{"formula": "BaPd2Ge2", "space_group": "P4/nmm", "property": "orbital make-up of the electronic states", "method": {"name": "r²SCAN, with Löwdin's projections of the states", "program": "our DFT code", "known_error": "In our tests on 61 crystals, our DFT code and VASP agreed within 0.05 eV on a centre and 1 point on a share nine times in ten, but another choice of orbitals often changes a share by 10 to 60% of itself, and typically moves a centre by 0.1 eV, or by 0.3 for an early metal's d and 0.7 for a metal's p."}, "notes": ["Our DFT code projects the states on free atoms' orbitals, made orthogonal by Löwdin's method, and our own script averages over energy, so counts and shares are approximate.", "A shell's centre is the mean energy of the middle 80% of its filled states, over all its element's atoms, and its marks are the means around their 10% and 90% points. Its count includes its share of the bonds, so a formally empty shell has one too.", "Energies are from the Fermi level, and states are counted down to −12 eV, or −17 for Ba 5p, Ge 4s and Ge 4p. A shell may have gaps between its marks, so its centre is a mean and needn't be a level. Weight in a distant band can pull a mark far out, and the centre too.", "Densities of states are of both spins, and are converged to about 5%, except beside narrow peaks and in dips. Those at the Fermi level are averaged over about 0.1 eV, so beside a steep edge they take in its tail.", "The rest of the states lies in shells that aren't named, such as most elements' outer s, or in no orbital, as between the atoms. Most metals' empty p shells aren't projected on, so their neighbours' counts and shares take in part of that weight.", "The empty d shell of Ba is projected on for the shares, and not for the counts.", "The d shell of Ba is wide enough to take in part of the neighbours' states, so its weight at the Fermi level can be too high.", "These states are calculated without spin–orbit coupling, which would split Ba 5p."], "caution": "The crystal's structure or ground state is in some doubt; see the notes after the results.", "structure": {"origin_choice": 2, "cell": {"a": 4.496, "c": 10.466}, "sites": [["Ba", "2c", 0.25, 0.25, 0.2543], ["Pd", "2a", 0.75, 0.25, 0], ["Pd", "2c", 0.25, 0.25, 0.6226], ["Ge", "2b", 0.75, 0.25, 0.5], ["Ge", "2c", 0.25, 0.25, 0.8843]], "relaxed_in": "r²SCAN", "starting_structure": "a calculated one from the Alexandria database"}, "values": {"filled_shells": {"Ba 5p": {"electrons_per_atom": 6.0, "centre_eV": -13.22, "lower_mark_eV": -13.4, "upper_mark_eV": -11.7}, "Pd 4d": {"electrons_per_atom": 9.3, "centre_eV": -3.32, "lower_mark_eV": -4.6, "upper_mark_eV": -1.9}, "Ge 4s": {"electrons_per_atom": 1.6, "centre_eV": -8.4, "lower_mark_eV": -9.9, "upper_mark_eV": -2.6}, "Ge 4p": {"electrons_per_atom": 3.0, "centre_eV": -2.77, "lower_mark_eV": -5.8, "upper_mark_eV": -0.4}}, "states_at_the_fermi_level_per_eV_per_atom": 0.52, "mean_states_per_eV_per_atom_in_ranges_from_the_fermi_level": {"−1.5 to 0 eV": 0.55, "−0.3 to 0 eV": 0.59, "0 to 0.3 eV": 0.49, "0 to 1.5 eV": 0.43}, "shares_at_the_fermi_level_percent": {"Ge 4p": 49, "Pd 4d": 22, "Ba 5d": 19, "Ge 4s": 3, "the rest": 7}, "states_at_the_fermi_level_per_eV_per_atom_of_its_element": {"Ba 5d": 0.49, "Pd 4d": 0.29, "Ge 4s": 0.043, "Ge 4p": 0.63}}, "ground_state": {"method": "r²SCAN", "program": "our DFT code", "energy_above_hull_meV_per_atom": 46, "magnetic_order": "none"}, "notes_on_the_results": {"notes": ["Within 1.5 eV of the Fermi level the density of states, per eV and atom and averaged over about 0.1 eV, is highest (0.62) at −0.75 eV. Within 1.5 eV of the Fermi level it is lowest (0.28) at the upper end of that range.", "The remaining notes are on the crystal's structure and ground state.", "The crystal lies 46 meV per atom above another structure of this formula, one from Alexandria in space group Cmcm."]}, "run_times": {"this_property": ["Our DFT code, r²SCAN single point with density of states, 2 runs (10 atoms, 256 k-points, 1,575-point k-mesh for the density of states): 24 to 32 s each on 16 vCPUs (Intel Xeon).", "Of these, the runs added for the analysis of the shells (methods run: r²SCAN) used 8.5 vCPU-minutes.", "Of these, the runs added for the analysis of the Fermi level (methods run: r²SCAN) used 6.4 vCPU-minutes.", "A calculation may also rest on runs that weren't added for it."]}}